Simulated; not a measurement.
{"formula": "Na3AsSe4", "space_group": "I-43m", "property": "effective masses", "method": {"name": "r²SCAN+rVV10 without spin–orbit coupling or phonons, as the bare bands' conductivity masses, averaged over each edge's carriers at 300 K", "program": "The DFT code and BoltzTraP2 26.3.1", "known_error": "In our tests against HSE06 with spin–orbit coupling, r²SCAN's mean masses were 8% off for the electrons of 12 semiconductors and 13% off for the holes of nine, which were mostly too light."}, "notes": ["The distance to the next band is the least at one k-point, among the states within 0.1 eV of the edge.", "Spin–orbit coupling splits a degenerate valence top, and in our tests on nine cubic crystals made the holes' density-of-states mass 1.8 times lighter."], "caution": "The crystal's structure or ground state is in some doubt; see the notes after the results.", "structure": {"cell": {"a": 7.302}, "sites": [["Na", "6b", 0, 0.5, 0.5], ["As", "2a", 0, 0, 0], ["Se", "8c", 0.1846, 0.1846, 0.1846]], "relaxed_in": "r²SCAN+rVV10", "starting_structure": "a calculated one, made by putting other elements into a structure from the Materials Project or the Crystallography Open Database and relaxing it with the learned potential PET-OMat"}, "values": {"electron_mass_mₑ": 0.49, "electron_density_of_states_mass_mₑ": 0.48, "effective_density_of_conduction_states_at_300_K_per_cm3": 8.2e+18, "conduction_bottom_at": "H", "distance_to_the_next_conduction_band_eV": 2.75, "hole_mass_mₑ": 1.2, "hole_density_of_states_mass_mₑ": 2.2, "effective_density_of_valence_states_at_300_K_per_cm3": 8.5e+19, "valence_top_at": "H", "distance_to_the_next_valence_band_eV": 0.0}, "ground_state": {"method": "r²SCAN+rVV10", "program": "dft", "energy_above_hull_meV_per_atom": 0, "magnetic_order": "none"}, "notes_on_the_results": {"notes": ["Three bands meet at the valence top, to within 5 meV.", "The remaining notes are on the crystal's structure and ground state.", "At its size, the gap in r²SCAN+rVV10 is typically 20 to 40% too narrow, by our tests, and can be under half the real one."]}, "run_times": {"this_property": ["r²SCAN+rVV10 single point with band energies, 3 runs (8 atoms, 5×5×5 k-mesh): from 7 s (bands at 20 k-points) to 11 s (bands at 64 k-points) on 4 vCPUs (AMD EPYC), summing to 25 s.", "r²SCAN+rVV10 single point with band energies, 2 runs (8 atoms, 5×5×5 k-mesh, bands at 320 k-points): 13 to 15 s each on 16 vCPUs (Intel Xeon).", "BoltzTraP2, band interpolation and Boltzmann transport (8 atoms, 4 bands, 82 irreducible k-points): 3 s on 4 vCPUs (Intel Xeon).", "Together these used 9.3 vCPU-minutes."]}}